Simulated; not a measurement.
{"formula": "Ba2CdUO6", "space_group": "Fm-3m", "property": "phonon spectrum", "method": {"name": "harmonic phonons by finite displacements in r²SCAN", "program": "Our DFT code for the forces and phonopy 4.13 for the interpolation, with our own scripts for the force constants and sums", "known_error": "In our tests of r²SCAN, 11 of 136 crystals with a measured structure had an imaginary mode, and in 7 crystals whose lowest mode was at 20i to 73i cm⁻¹, VASP's lay within 9 cm⁻¹ of it."}, "notes": ["The force constants are from frozen waves at 3 distinct wavevectors, on a superlattice that is at least 12 Å across.", "The LO–TO splitting is from Born charges and ε∞ found by perturbation theory in our DFT code with r²SCAN.", "The zone's boundary is listed only where a wave doubles the cell.", "The dispersion's lines are in the reciprocal axes of the conventional cell, and run from Γ up to the wave that doubles the primitive cell. A point with * is interpolated, which is least sure for the lowest branches, and can make a real mode imaginary. At ζ = 0 the longitudinal modes have their shift for that direction.", "A negative frequency is an imaginary one.", "The vibrations are calculated without spin–orbit coupling, which can shift them with such heavy atoms.", "The remaining notes are on the crystal's structure and ground state.", "A real form can lie above another if it is made at high pressure or temperature. DFT can also misrank two forms, as r²SCAN puts rutile above anatase, and hcp Co above bcc.", "Where empty 5f levels set the gap, that in r²SCAN can be far narrower than a hybrid functional's, and we haven't tested it against measurement.", "With spin–orbit coupling a gap in r²SCAN is usually too narrow, so it needn't be nearer the real one than the gap without."], "caution": "Some of these results are doubtful; see the notes after them.", "structure": {"cell": {"a": 8.651}, "sites": [["Ba", "8c", 0.25, 0.25, 0.25], ["Cd", "4a", 0, 0, 0], ["U", "4b", 0.5, 0.5, 0.5], ["O", "24e", 0.2606, 0, 0]], "relaxed_in": "r²SCAN", "starting_structure": "a calculated one from the Materials Project"}, "values": {"has_imaginary_modes": true, "most_imaginary_frequency_cm-1": -134, "most_imaginary_at": "Γ", "highest_frequency_cm-1": 765, "optical_frequencies_at_gamma_cm-1": [-134, -134, -134, 61, 61, 61, 70, 70, 70, 169, 169, 169, 174, 174, 174, 249, 249, 249, 304, 304, 304, 408, 408, 580, 580, 580, 765], "frequencies_at_zone_boundary_cm-1": {"X": [-117, 49, 49, 56, 61, 61, 71, 71, 106, 109, 126, 126, 159, 159, 162, 199, 201, 201, 247, 247, 258, 258, 307, 343, 406, 577, 577, 591, 639, 744], "L": [-75, -45, -45, 54, 54, 61, 61, 71, 75, 75, 83, 135, 141, 157, 157, 160, 204, 204, 254, 254, 272, 272, 314, 338, 496, 496, 521, 521, 708, 753]}, "dispersion_cm-1": {"(ζ, 0, 0)": {"ζ = 0": [-134, -134, -134, 0, 0, 0, 61, 61, 70, 70, 70, 111, 169, 169, 174, 174, 174, 194, 249, 249, 300, 304, 304, 304, 408, 408, 580, 580, 691, 765], "ζ = 1/2*": [-126, -68, -68, 45, 45, 59, 59, 64, 69, 69, 82, 131, 158, 169, 169, 185, 185, 187, 248, 248, 288, 288, 301, 324, 405, 493, 577, 577, 672, 758], "ζ = 1": [-117, 49, 49, 56, 61, 61, 71, 71, 106, 109, 126, 126, 159, 159, 162, 199, 201, 201, 247, 247, 258, 258, 307, 343, 406, 577, 577, 591, 639, 744]}, "(ζ, ζ, 0)": {"ζ = 0": [-134, -134, -134, 0, 0, 0, 61, 61, 70, 70, 70, 111, 169, 169, 174, 174, 174, 194, 249, 249, 300, 304, 304, 304, 408, 408, 580, 580, 691, 765], "ζ = 1/2*": [-75, -55, -49, 52, 54, 62, 67, 72, 73, 78, 86, 122, 153, 158, 169, 170, 191, 218, 239, 247, 276, 282, 320, 322, 460, 497, 522, 578, 692, 753], "ζ = 1": [-117, 49, 49, 56, 61, 61, 71, 71, 106, 109, 126, 126, 159, 159, 162, 199, 201, 201, 247, 247, 258, 258, 307, 343, 406, 577, 577, 591, 639, 744]}, "(ζ, ζ, ζ)": {"ζ = 0": [-134, -134, -134, 0, 0, 0, 61, 61, 70, 70, 70, 111, 169, 169, 174, 174, 174, 194, 249, 249, 300, 304, 304, 304, 408, 408, 580, 580, 691, 765], "ζ = 1/4*": [-113, -101, -101, 39, 39, 65, 65, 68, 70, 70, 77, 106, 162, 164, 164, 183, 192, 192, 242, 242, 294, 294, 306, 323, 442, 442, 561, 561, 699, 760], "ζ = 1/2": [-75, -45, -45, 54, 54, 61, 61, 71, 75, 75, 83, 135, 141, 157, 157, 160, 204, 204, 254, 254, 272, 272, 314, 338, 496, 496, 521, 521, 708, 753]}}, "density_of_states": {"bin_width_cm-1": 40, "percent_of_modes": [2, 22, 8, 6, 11, 4, 11, 5, 3, 0, 2, 2, 2, 3, 4, 0, 1, 2, 3, 0], "percent_imaginary": 7.1}, "mean_frequency_cm-1": null, "zero_point_energy_meV_per_atom": null, "vibrational_entropy_J_per_K_mol_atoms": null, "isochoric_heat_capacity_J_per_K_mol_atoms": null}, "ground_state": {"method": "r²SCAN", "program": "our DFT code", "energy_above_hull_meV_per_atom": 20, "magnetic_order": "none"}, "notes_on_the_results": {"notes": ["There are imaginary modes at 3 of the 3 wavevectors that were calculated. The lowest calculated mode is 134i cm⁻¹ at Γ. It has 100% of its kinetic energy on O. O moves furthest. So the crystal would distort at 0 K, unless zero-point motion prevents it. Heat can make such a structure stable, which harmonic phonons can't show.", "The optical frequencies at Γ are without the shift of the longitudinal modes, which takes none above the highest.", "The sums over the modes don't count as values, since they need every mode to be real. With every imaginary mode, which is 7.1% of all, taken as a real one of the same size, the sums over the zone give a mean frequency of 238 cm⁻¹, a zero-point energy of 44.2 meV per atom, and at 298 K an entropy of 32.2 and a heat capacity of 21.5 J/(K·mol of atoms). The lowest gap in the spectrum runs from 135 to 141 cm⁻¹.", "The remaining notes are on the crystal's structure and ground state.", "The crystal lies 20 meV per atom above another structure of this formula, one from OQMD in space group C2/m."]}, "run_times": {"this_property": ["Our DFT code, r²SCAN single point (10 atoms, 6×6×6 k-mesh): 14 s on 4 vCPUs (AMD EPYC).", "Our DFT code, r²SCAN single point, 12 runs: from 10 s (10 atoms, 6×6×6 k-mesh) to 22 s (20 atoms, 108 k-points) on 16 vCPUs (AMD EPYC), summing to 3.4 min.", "Our DFT code, r²SCAN DFPT permittivity and Born charges with their ground state (10 atoms, 5×5×5 k-mesh, 6×6×6 k-mesh for the field's response in a reduced basis, 10×10×10 k-mesh for the sum of the electric susceptibility): 2.8 min on 4 vCPUs (AMD EPYC).", "phonopy, phonon spectrum and thermal properties from given force constants (10 atoms): 3 s on 4 vCPUs (AMD EPYC).", "phonopy, phonon density of states from given force constants (10 atoms): 3 s on 4 vCPUs (AMD EPYC).", "phonopy, phonon dispersion from given force constants (10 atoms): 3 s on 4 vCPUs (AMD EPYC).", "Together these used 68 vCPU-minutes."]}}